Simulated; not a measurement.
{"formula": "Fe3PdPt6", "space_group": "P2_1/m", "property": "orbital make-up of the electronic states", "method": {"name": "r²SCAN, with Löwdin's projections of the states", "program": "our DFT code", "known_error": "In our tests on 61 crystals, our DFT code and VASP agreed within 0.05 eV on a centre and 1 point on a share nine times in ten, but another choice of orbitals often changes a share by 10 to 60% of itself, and typically moves a centre by 0.1 eV, or by 0.3 for an early metal's d and 0.7 for a metal's p."}, "notes": ["Our DFT code projects the states on free atoms' orbitals, made orthogonal by Löwdin's method, and our own script averages over energy, so counts and shares are approximate.", "A shell's centre is the mean energy of the middle 80% of its filled states, over all its element's atoms, and its marks are the means around their 10% and 90% points. Its count includes its share of the bonds, so a formally empty shell has one too.", "Energies are from the Fermi level, and states are counted down to −12 eV. A shell may have gaps between its marks, so its centre is a mean and needn't be a level. Weight in a distant band can pull a mark far out, and the centre too.", "Densities of states are of both spins, and are converged to about 5%, except beside narrow peaks and in dips. Those at the Fermi level are averaged over about 0.1 eV, so beside a steep edge they take in its tail.", "The rest of the states lies in shells that aren't named, such as most elements' outer s, or in no orbital, as between the atoms. Most metals' empty p shells aren't projected on, so their neighbours' counts and shares take in part of that weight.", "These states are calculated without spin–orbit coupling, which would split Pt 5d.", "The remaining notes are on the crystal's structure and ground state.", "r²SCAN puts the magnetic metals Cr, Fe and Co too low in energy beside many of their compounds, so one that has been made can seem unstable, most of all where that element is among its competing phases.", "r²SCAN can give a metal moments that are too large, or that the real one lacks, and can choose the wrong order."], "values": {"filled_shells": {"Fe 3d": {"electrons_per_atom": 6.5, "centre_eV": -3.56, "lower_mark_eV": -5.8, "upper_mark_eV": -0.9}, "Pd 4d": {"electrons_per_atom": 9.3, "centre_eV": -2.68, "lower_mark_eV": -5.3, "upper_mark_eV": -0.7}, "Pt 5d": {"electrons_per_atom": 9.0, "centre_eV": -3.54, "lower_mark_eV": -6.0, "upper_mark_eV": -1.0}}, "states_at_the_fermi_level_per_eV_per_atom": 0.64, "mean_states_per_eV_per_atom_in_ranges_from_the_fermi_level": {"−1.5 to 0 eV": 1.06, "−0.3 to 0 eV": 0.71, "0 to 0.3 eV": 0.65, "0 to 1.5 eV": 0.76}, "shares_at_the_fermi_level_percent": {"Pt 5d": 39, "Fe 3d": 36, "Pd 4d": 10, "the rest": 15}, "states_at_the_fermi_level_per_eV_per_atom_of_its_element": {"Fe 3d": 0.77, "Pd 4d": 0.62, "Pt 5d": 0.42}}, "structure": {"cell": {"a": 8.625, "b": 3.86, "c": 8.696, "beta": 90.41}, "sites": [["Fe", "2e", 0.0509, 0.25, 0.3998], ["Fe", "2e", 0.2488, 0.25, 0.9944], ["Fe", "2e", 0.8523, 0.25, 0.7986], ["Pd", "2e", 0.4509, 0.25, 0.6001], ["Pt", "2e", 0.1368, 0.25, 0.6967], ["Pt", "2e", 0.3345, 0.25, 0.2919], ["Pt", "2e", 0.5609, 0.25, 0.9026], ["Pt", "2e", 0.6545, 0.25, 0.1969], ["Pt", "2e", 0.7637, 0.25, 0.5044], ["Pt", "2e", 0.9567, 0.25, 0.1004]], "relaxed_in": "r²SCAN", "starting_structure": "a calculated one from the Alexandria database"}, "ground_state": {"method": "r²SCAN", "program": "our DFT code", "energy_above_hull_meV_per_atom": 20, "magnetic_order": "ferromagnetic"}, "notes_on_the_results": {"notes": ["Within 1.5 eV of the Fermi level the density of states, per eV and atom and averaged over about 0.1 eV, is highest (1.34) at the lower end of that range. Within 1.5 eV of the Fermi level it is lowest (0.55) at +0.60 eV."]}, "run_times": {"this_property": ["Our DFT code, r²SCAN single point with density of states (20 atoms, 144 k-points, 1,088-point k-mesh for the density of states, spin-polarised): 8.5 min on 16 vCPUs (Intel Xeon)."]}}